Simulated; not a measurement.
{"formula": "AuPaCl6", "space_group": "P-1", "property": "Bader charges", "method": {"name": "r²SCAN+rVV10, with Bader's analysis of the density", "program": "our DFT code", "known_error": "In our tests on over 100 crystals, our DFT code's and VASP's mean charges of an element differed by 0.01 e in the median, and by about 0.3 e at most, in perchlorates, where our DFT code's match a calculation with all the electrons."}, "notes": ["Sites are numbered by element in the order of the structure's list, and are given only where an element's atoms differ by 0.05 e or more.", "A Bader charge is not an oxidation state: in a salt it's usually smaller, and in an alloy it also counts how the atoms share the space.", "Our own script averages the atoms' charges, and gives any maximum of the density on a bond between two like atoms of a non-metal or metalloid to those atoms.", "The values leave out spin–orbit coupling.", "The remaining notes are on the crystal's structure and ground state.", "Few compounds of Pa have been made, so a missing competing phase is likelier than usual.", "Where empty 5f levels set the gap, that in r²SCAN+rVV10 can be far narrower than a hybrid functional's, and we haven't tested it against measurement.", "With spin–orbit coupling a gap in r²SCAN+rVV10 is usually too narrow, so it needn't be nearer the real one than the gap without."], "caution": "The crystal's structure or ground state is in some doubt; see the notes after the results.", "structure": {"cell": {"a": 6.275, "b": 6.549, "c": 6.328, "alpha": 69.75, "beta": 79.59, "gamma": 67.22}, "sites": [["Au", "1a", 0, 0, 0], ["Pa", "1e", 0.5, 0.5, 0], ["Cl", "2i", 0.1672, 0.4182, 0.2557], ["Cl", "2i", 0.2231, 0.8776, 0.7067], ["Cl", "2i", 0.5285, 0.7341, 0.2292]], "relaxed_in": "r²SCAN+rVV10", "starting_structure": "a calculated one from the Alexandria database"}, "values": {"mean_charges_e": {"Au": 0.39, "Pa": 2.64, "Cl": -0.5}, "charges_of_unlike_sites_e": {"Cl1": -0.53, "Cl2": -0.45, "Cl3": -0.54}, "mean_basin_volumes_Å3": {"Au": 27.1, "Pa": 17.6, "Cl": 29.9}}, "ground_state": {"method": "r²SCAN+rVV10", "program": "our DFT code", "energy_above_hull_meV_per_atom": 24, "magnetic_order": "none"}, "notes_on_the_results": {"notes": ["The remaining notes are on the crystal's structure and ground state.", "The crystal's relaxation moved far from the starting structure."]}, "run_times": {"this_property": ["Our DFT code, r²SCAN+rVV10 single point with Bader charges (8 atoms, 210 k-points): 21 s on 16 vCPUs (Intel Xeon)."]}}